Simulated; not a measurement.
{"formula": "P2O3", "space_group": "P2_1", "property": "spin–orbit splittings at the band edges", "method": {"name": "r²SCAN with spin–orbit coupling", "program": "dft", "known_error": "In our tests on 11 semiconductors with no atom heavier than tellurium, r²SCAN's split-off energies were typically 5% under the measured ones (in Carrier and Wei, arXiv:cond-mat/0403409), while its gaps are usually too narrow, and its spin splittings have had only one test against measurement (Sakano et al., arXiv:1205.3005)."}, "notes": ["The bands, and so the gap, were made self-consistent with spin–orbit coupling, with no atom moved.", "Coordinates of k are in the reciprocal axes of the conventional cell.", "The remaining notes are on the crystal's structure and ground state.", "The gap in r²SCAN+rVV10 is typically 20 to 30% too narrow, by our tests."], "caution": "The crystal's structure or ground state is in some doubt; see the notes after the results.", "structure": {"cell": {"a": 7.962, "b": 4.416, "c": 8.155, "beta": 102.82}, "sites": [["P", "2a", 0.0899, 0, 0.1129], ["P", "2a", 0.1214, 0.5478, 0.5689], ["P", "2a", 0.3793, 0.9051, 0.9291], ["P", "2a", 0.4102, 0.432, 0.387], ["O", "2a", 0.0496, 0.8916, 0.556], ["O", "2a", 0.038, 0.2123, 0.9405], ["O", "2a", 0.2367, 0.5827, 0.4232], ["O", "2a", 0.2687, 0.866, 0.0782], ["O", "2a", 0.442, 0.2538, 0.9586], ["O", "2a", 0.4538, 0.2072, 0.5547]], "relaxed_in": "r²SCAN+rVV10", "starting_structure": "a guess, made by putting other elements into another crystal's structure, and relaxing or resizing it with learned potentials"}, "values": {"r²SCAN_gap_without_the_coupling_eV": 3.29, "r²SCAN_gap_with_the_coupling_eV": 3.29, "valence_top_at": "Γ", "conduction_bottom_at": "near k = (0.5, 0.21, −0.5)", "valence_spin_splitting_meV": 0, "valence_spin_splitting_coefficient_α_eV_Å": "under 0.05", "conduction_spin_splitting_meV": 1}, "ground_state": {"method": "r²SCAN+rVV10", "program": "dft", "energy_above_hull_meV_per_atom": 165, "magnetic_order": "none"}, "notes_on_the_results": {"notes": ["Without the coupling, neither edge is a threefold level that lies clear of the other bands, so no split-off energy is given.", "Spins at the valence edge: the band's two branches lie within 1 meV of each other. Near Γ they have no splitting that is linear in k, or one with a coefficient under 0.05 eV Å. The fit gives about 0.007, which is too small to be resolved here.", "Spins at the conduction edge: the band's two branches lie within 1 meV of each other. The edge is a valley away from the k-points at which time reversal makes them meet, so it has no linear coefficient.", "The remaining notes are on the crystal's structure and ground state.", "The crystal's relaxation moved far from the starting structure."]}, "run_times": {"this_property": ["r²SCAN single point (20 atoms, 36 k-points): 11 s on 4 vCPUs (AMD EPYC).", "r²SCAN single point (20 atoms, 144 k-points): 11 s on 16 vCPUs (AMD EPYC).", "r²SCAN single point with band energies, 2 runs (20 atoms, 36 k-points): 6 s (bands at 30 k-points) and 17 s (bands at 93 k-points) on 16 vCPUs (AMD EPYC).", "r²SCAN single point with band energies (20 atoms, 36 k-points, bands at 15 k-points): 16 s on 4 vCPUs (AMD EPYC).", "r²SCAN+SOC single point with band energies (20 atoms, 36 k-points, with a search for the band edges over many further k-points): 53 s on 16 vCPUs (AMD EPYC).", "Together these used 25 vCPU-minutes."]}}